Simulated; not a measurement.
{"formula": "Sc4Co3Ni", "space_group": "P4/mmm", "property": "orbital make-up of the electronic states", "method": {"name": "r²SCAN, with Löwdin's projections of the states", "program": "our DFT code", "known_error": "In our tests on 61 crystals, our DFT code and VASP agreed within 0.05 eV on a centre and 1 point on a share nine times in ten, but another choice of orbitals often changes a share by 10 to 60% of itself, and typically moves a centre by 0.1 eV, or by 0.3 for an early metal's d and 0.7 for a metal's p."}, "notes": ["Our DFT code projects the states on free atoms' orbitals, made orthogonal by Löwdin's method, and our own script averages over energy, so counts and shares are approximate.", "A shell's centre is the mean energy of the middle 80% of its filled states, over all its element's atoms, and its marks are the means around their 10% and 90% points. Its count includes its share of the bonds, so a formally empty shell has one too.", "Energies are from the Fermi level, and states are counted down to −12 eV, or −17 for Sc 3d. A shell may have gaps between its marks, so its centre is a mean and needn't be a level. Weight in a distant band can pull a mark far out, and the centre too.", "Densities of states are of both spins, and are converged to about 5%, except beside narrow peaks and in dips. Those at the Fermi level are averaged over about 0.1 eV, so beside a steep edge they take in its tail.", "The rest of the states lies in shells that aren't named, such as most elements' outer s, or in no orbital, as between the atoms. Most metals' empty p shells aren't projected on, so their neighbours' counts and shares take in part of that weight.", "The d shell of Sc is wide enough to take in part of the neighbours' states, so its weight in the filled states and at the Fermi level can be too high.", "The remaining notes are on the crystal's structure and ground state.", "r²SCAN can give a metal moments that are too large, or that the real one lacks, and can choose the wrong order."], "structure": {"cell": {"a": 4.453, "c": 6.304}, "sites": [["Sc", "4i", 0, 0.5, 0.2468], ["Co", "1a", 0, 0, 0], ["Co", "1b", 0, 0, 0.5], ["Co", "1c", 0.5, 0.5, 0], ["Ni", "1d", 0.5, 0.5, 0.5]], "relaxed_in": "r²SCAN", "starting_structure": "a calculated one from the Alexandria database"}, "values": {"filled_shells": {"Sc 3d": {"electrons_per_atom": 2.0, "centre_eV": -1.83, "lower_mark_eV": -3.4, "upper_mark_eV": -0.6}, "Co 3d": {"electrons_per_atom": 7.9, "centre_eV": -1.78, "lower_mark_eV": -2.9, "upper_mark_eV": -0.9}, "Ni 3d": {"electrons_per_atom": 8.8, "centre_eV": -2.25, "lower_mark_eV": -3.0, "upper_mark_eV": -1.4}}, "states_at_the_fermi_level_per_eV_per_atom": 0.35, "mean_states_per_eV_per_atom_in_ranges_from_the_fermi_level": {"−1.5 to 0 eV": 1.24, "−0.3 to 0 eV": 0.38, "0 to 0.3 eV": 0.33, "0 to 1.5 eV": 0.54}, "shares_at_the_fermi_level_percent": {"Sc 3d": 45, "Co 3d": 14, "Ni 3d": 4, "the rest": 37}, "states_at_the_fermi_level_per_eV_per_atom_of_its_element": {"Sc 3d": 0.32, "Co 3d": 0.13, "Ni 3d": 0.11}}, "ground_state": {"method": "r²SCAN", "program": "our DFT code", "energy_above_hull_meV_per_atom": 0, "magnetic_order": "ferromagnetic"}, "notes_on_the_results": {"notes": ["Within 1.5 eV of the Fermi level the density of states, per eV and atom and averaged over about 0.1 eV, is highest (2.11) at −1.05 eV. Within 1.5 eV of the Fermi level it is lowest (0.33) at +0.20 eV."]}, "run_times": {"this_property": ["Our DFT code, r²SCAN single point with density of states (8 atoms, 384 k-points, 2,475-point k-mesh for the density of states, spin-polarised): 34 s on 16 vCPUs (AMD EPYC)."]}}